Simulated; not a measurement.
{"formula": "YIrSb", "space_group": "Pnma", "property": "optical response and colour of a metal", "method": {"name": "r²SCAN", "program": "dft", "known_error": "In our tests on 21 metals, its reflectance near 633 nm missed the measured one by 4 percentage points in the median, but by 19 to 28 in copper, TiN and AuAl₂, and in an earlier test by 38 in VN."}, "notes": ["The spectrum is that of independent particles, without local fields or spin–orbit coupling. The free electrons' damping isn't calculated, but taken as 0.1 eV. The transitions between bands are smeared by 0.1 eV, and their lifetimes, which would smooth peaks and dips, are left out.", "A reflectance is a flat surface's at normal incidence, and the colour is that of its mirror reflection in daylight. They and ε are means over polarisations. The film is free-standing and has that mean ε, and the sunlight is AM1.5G. The sphere is far smaller than the wavelength, and a value for a range is a mean over photon energy.", "The lowest plasmon is taken as the first energy at which ε₁ rises through zero with an ε₂ under 2, or under 5 if that zero is sharp. The strongest peak of energy loss can lie far higher. Over 8 eV ε₁ often grazes zero, so the plasmon can be many eV wide, and another zero could have counted. Its energy hasn't been tested against measurement."], "structure": {"cell": {"a": 7.18, "b": 4.496, "c": 7.886}, "sites": [["Y", "4c", 0.011, 0.25, 0.1942], ["Ir", "4c", 0.2936, 0.25, 0.9124], ["Sb", "4c", 0.1795, 0.25, 0.5894]], "relaxed_in": "r²SCAN", "starting_structure": "a calculated one, made by putting other elements into a structure from the Materials Project or the Crystallography Open Database and relaxing it with the learned potential PET-OMat"}, "values": {"unscreened_plasma_energy_of_free_electrons_eV": 3.68, "least_unscreened_plasma_energy_over_polarisations_eV": 2.91, "polarisation_of_plasmon_and_onset": "along b", "lowest_plasmon_eV": 17.24, "interband_onset_eV": null, "reflectance_percent": {"450 nm": 40, "550 nm": 39, "633 nm": 42, "650 nm": 44}, "permittivity_at_633_nm": {"ε1": 2.1, "ε2": 12}, "interband_ε2": {"0.5 eV": 38, "0.75 eV": 22, "1 eV": 20, "1.25 eV": 16, "1.5 eV": 14, "2 eV": 12, "3 eV": 13, "5 eV": 8.7}, "colour_CIELAB": {"L*": 69, "a*": 3, "b*": 0, "C*": 3}, "sunlight_absorbed_by_an_opaque_piece_percent": 52, "daylight_through_a_10_nm_film_percent": 37, "width_of_hyperbolic_range_eV": 0.0, "absorption_of_a_small_sphere_in_water_um2_per_um3": {"400 to 700 nm": 15, "700 to 1350 nm": 7.7}, "mean_interband_ε2_from_800_to_2500_nm": 21}, "ground_state": {"method": "r²SCAN", "program": "dft", "energy_above_hull_meV_per_atom": 0, "magnetic_order": "none"}, "notes_on_the_results": {"notes": ["The free electrons' plasma energy is 3.68 eV (2.9 along a, 4.7 along b and 3.2 along c). The plasmon is given for light polarised along b, where the crystal conducts best. That polarisation's ε₁ first rises through zero at 1.56 eV, but with an ε₂ of 11 that is too damped to count as a plasmon. The lowest zero that is sharp, or has little loss, is the plasmon at 17.24 eV.", "Up to 8 eV, the mean ε₂ of the transitions between bands has a local peak of 10 at 5.6 eV. For light polarised along b, the ε₂ of the transitions between bands is already over 1 at 0.3 eV, the lowest energy that is looked at, so no onset is given. A clear window, in which it stays under 1 just above the plasmon, is looked for only where the plasmon lies under 5 eV.", "At 633 nm, by axis, ε is −2.0 + 18i along a, 2.2 + 8.4i along b and 6.2 + 11i along c. Depending on the polarisation, it reflects 54% along a, 35% along b and 38% along c, a contrast of 19 points.", "The absorption of a small sphere of it in water has no strong, clear peak between 0.5 and 5 eV, but rises to 37 μm² per μm³ by 5 eV. The sphere's plasmon needs ε₁ near −3.5 and a small ε₂.", "From 6.11 eV to 7.11 eV, ε₁ is negative for one polarisation and positive for another, and that is the widest of several such stretches. But to count as hyperbolic it has to be larger in size than ε₂ in both, and no such range is 0.05 eV wide. Within that stretch it comes nearest at 6.48 eV, where ε is −0.71 + 7.4i along a, 0.78 + 8.4i along b and 0.23 + 9.0i along c."]}, "run_times": {"this_property": ["r²SCAN single point with independent-particle optics (12 atoms, 224 k-points, 112-point k-mesh for the optics, 201 bands, k·p interpolation between the k-points): 2.2 min on 4 vCPUs (AMD EPYC)."]}}